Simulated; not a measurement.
{"fragment": "CC(O)CHC(C)O", "formula": "C5HO2", "face": "Rh(211)", "about": "Part of a network of reactions for the thermal atomic layer deposition of Rh on itself. The slab was cut from the crystal at rev-vdW-DF2's lattice (a = 3.811 Å), and is 8.4 Å thick, with its lowest 50% of atoms held. It has (111) terraces three atoms wide, between (100) steps. In rev-vdW-DF2's tests of this slab with Cl, CO and an adatom, a finer k-mesh than the energies' moved an energy of adsorption by up to 0.02 eV (1.3%), a wider cell (where the site was the same) by 0.006 eV (0.4%), and more held layers by 0.03 eV (1.7%), where the percentages are of those energies' mean size. The clean slab has no moment in rev-vdW-DF2, but r²SCAN+rVV10 has a magnetic state that is 2 meV an atom lower, which isn't used.", "method": "Plane-wave PAW DFT. rev-vdW-DF2 made the structures and vibrations, from starts that learned potentials proposed, and r²SCAN+rVV10, optB88-vdW and RPBE are single points on those structures. optB88-vdW is close kin to rev-vdW-DF2, so their agreement shows little, and RPBE has no dispersion, so it binds large fragments too weakly. A star marks what is adsorbed. Each fragment is alone in its cell on a clean face, where a film that grows is crowded and rough. Energies are electronic, with no zero-point energy unless they say so. The slab is Rh72, with its lowest 36 atoms held, in a cell of 1.07 nm² by 25 Å, with a dipole correction. Its k-mesh is 2×2 shifted for structures and 3×3 for energies, which are extrapolated from a Gaussian smearing of 0.2 eV. Each energy had a search for lower electronic states. rev-vdW-DF2's also tested for a magnet, and the other methods have spin only where it found one. Free molecules and solids were relaxed in rev-vdW-DF2 too, in cells and meshes of their own, and each method has one cutoff for them and the slab. Atoms count as bonded within 1.22 times the sum of their covalent radii plus 0.1 Å, and hollows of different stacking aren't told apart. Wavenumbers are with the slab held still, so by the reduced mass the stretch of a bond to one of its atoms is too low, by up to about half where that atom is much the lighter.", "search": "The learned potential PET-MAD relaxed 112 starts, which were made by docking it at random sites. It then tried 96 changes to the lowest. Another learned potential relaxed 144 more starts. DFT relaxed 2 of the proposed structures.", "known_errors": ["Against 9 binding energies of H, O and small molecules on Ru, Rh and Ir, derived from measurements, the mean absolute error was 0.33 eV (29% of the mean size) in rev-vdW-DF2, 0.49 (43%) in r²SCAN+rVV10, 0.33 (29%) in optB88-vdW and 0.29 (25%) in RPBE. In rev-vdW-DF2, all of them were too strong. RPBE's error is mostly that of NH₃ and two alkanes, which it binds too weakly or not at all. In rev-vdW-DF2, 7 differences between them of over 0.2 eV (0.61 on average) were 25% off, and 100% had the right sign. So rev-vdW-DF2 missed our pass mark (0.2 eV and 25%, with differences under 50% off and 85% right in sign). Trends between faces are barely tested. No measured case had a halogen, a precursor or a large ligand, or was on Mo or a compound.", "A random 75 early fragments were searched again, about three times as hard and from another seed. In rev-vdW-DF2 that found a state over 0.1 eV lower (3% of a mean formation energy) in 6 of them, by at most 0.8 eV. The larger ones among them had had about 50 to 65 starts on PET-MAD, where later ones have 112."], "first_starts_that_became_something_else_on_PET-MAD": {"CC(O)CHCCO*": 3, "CHC(O)CC(C)O*": 1, "CC(O)CH(C)CO*": 1, "cyclo[C(C)CHC(O)CO]*": 1, "others": 1}, "formation_energy_eV": {"reaction": "5 CH4(g) + 2 H2O(g) → CC(O)CHC(C)O* + 11.5 H2(g)", "rev-vdW-DF2": 5.77, "r²SCAN+rVV10": 6.28, "optB88-vdW": 5.89, "RPBE": 8.2, "range": "2.43 eV, 37% of their mean size (0.51 eV without RPBE)", "signs": "agree"}, "in_rev-vdW-DF2": {"bonded": "C to 3 Rh (×2); C to 2 Rh (×2); O to 1 Rh (×2); C to 1 Rh", "bonds_to_the_slab_Å": {"C1–Rh(s)": [1.98, 1.98, 2.02], "C2–Rh(s)": [2.46, 2.5], "O3–Rh(s)": [2.07], "C4–Rh(s)": [2.15], "C6–Rh(s)": [2.46, 2.5], "C7–Rh(s)": [1.98, 1.98, 2.02], "O8–Rh(s)": [2.07]}, "own_bonds_Å": {"C1–C2": 1.47, "C2–O3": 1.31, "C2–C4": 1.45, "C4–H5": 1.09, "C4–C6": 1.45, "C6–C7": 1.47, "C6–O8": 1.31}, "bader_charge_e": -1.28, "bader_charges_e": {"C1": -0.32, "C2": 0.68, "O3": -1.0, "C4": -0.1, "H5": 0.1, "C6": 0.68, "C7": -0.32, "O8": -1.0}, "work_function_eV": {"clean": 5.15, "with_it": 5.36}, "d_band_centre_of_the_bonded_atoms_when_clean_eV": -1.77, "largest_move_of_a_slab_atom_Å": 0.17, "wavenumbers_cm-1": "147 229 260 312 319 337 396 420 447 468 535 594 611 621 666 820 924 961 1153 1197 1221 1258 1338 3069", "poses_and_their_eV_above_it_on_the_structures_mesh": [["C to 3 Rh (×2); C to 2 Rh (×2); O to 1 Rh (×2); C to 1 Rh", 0.0], ["C to 3 Rh; C to 2 Rh; O to 1 Rh (×2); C to 1 Rh; C to 4 Rh", 0.57]], "structure_Å": "C1 0.00 0.00 0.07; C2 -0.65 -0.63 1.24; O3 -0.10 -1.70 1.75; C4 -1.91 -0.14 1.77; H5 -2.26 -0.57 2.72; C6 -2.65 1.00 1.24; C7 -2.16 1.76 0.07; O8 -3.81 1.32 1.75; Rh(s) -1.28 0.63 -1.35; Rh(s) 0.82 -1.11 -1.35; Rh(s) 1.18 1.46 -0.56; Rh(s) -2.75 -1.16 0.07; Rh(s) -0.61 -2.86 0.10; Rh(s) -4.84 0.60 0.10; Rh(s) -3.41 2.34 -1.35; Rh(s) -0.97 3.21 -0.56"}, "run_times": ["a search for a fragment's poses with the learned potential PET-MAD (80 atoms): 819 s on 16 vCPUs (AMD EPYC).", "relaxations with a learned potential, and not DFT (80 atoms): 22 s on one shared H100.", "rev-vdW-DF2 relaxation of a slab, 3 runs (72 to 80 atoms): 34 to 83 s each on 16 vCPUs (AMD EPYC).", "rev-vdW-DF2 single point on a slab, with a search for lower electronic states, 3 runs (72 to 80 atoms): 25 to 466 s each on 16 vCPUs (AMD EPYC, Intel Xeon).", "r²SCAN+rVV10 single point on a slab, with a search for lower electronic states, 2 runs (72 to 80 atoms): 122 to 223 s each on 16 vCPUs (AMD EPYC).", "optB88-vdW single point on a slab, with a search for lower electronic states, 2 runs (72 to 80 atoms): 38 to 228 s each on 16 vCPUs (AMD EPYC, Intel Xeon).", "RPBE single point on a slab, with a search for lower electronic states, 2 runs (72 to 80 atoms): 29 to 107 s each on 16 vCPUs (AMD EPYC, Intel Xeon).", "rev-vdW-DF2 force constants of an adsorbate by finite differences in the DFT code, 2 runs (80 atoms): 413 to 522 s each on 16 vCPUs (AMD EPYC, Intel Xeon)."]}